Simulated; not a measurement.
{"conductor": "CoSi2 (fluorite)", "boundary": "Σ9 (221)[1-10] symmetric tilt boundary", "disorientation_deg": 38.9, "guest": "Al in place of Co", "series": ["The resistance that guests add to the Σ9 (221)[1-10] symmetric tilt boundary of CoSi2 (fluorite)", "The resistance that Al adds to conductors' grain boundaries"], "method": "Landauer transmission at zero bias between two semi-infinite perfect crystals, from plane-wave PAW DFT in our DFT code, in r²SCAN, PBEsol and LAK (the meta-GGA of Lebeda, Aschebrock and Kümmel), all on one structure. The junction's potential comes from a slab of 166 atoms, with about 15 Å or more of each crystal, k-points that span 38 Å or more, a Gaussian smearing of 0.1 eV and no search for lower electronic states. Each crystal's potential comes from a bulk run of its own. The plane waves fade out smoothly around 510 eV in r²SCAN, 390 eV in PBEsol and 570 eV in LAK. The conductance per area, G, is averaged over the electrons' energies at 300 K, with the atoms at rest, and is summed over 447 inequivalent k-points in r²SCAN, which the program refined. With G₁ and G₂ the perfect crystals' ballistic conductances, the specific resistance is 1/G − (1/G₁ + 1/G₂)/2, a formula that takes the arriving electrons' directions to be randomised. 1 fΩ m² is 10⁻¹⁵ Ω m². Those sizes and methods are of the cell with 2.36 guests per nm². The clean boundary has the same cutoffs, in its own repeat.", "structure_found_by": "The clean boundary is flat, ordered and at 0 K. 718 trials on interatomic potentials, ranked by the learned potential PET-MAD, proposed its forms, at the crystal's own composition. r²SCAN relaxed the best in a periodic bicrystal, whose boundaries are about 12 Å apart, and this is the lowest that ended soundly, or the simplest that ties with it. It was then set between two perfect crystals at r²SCAN's lattice, which were held at the offset of that bicrystal's grains, and r²SCAN relaxed the 19 Å between them again, in a slab with about 7 Å or more of each. At 0.79 guests per nm², a learned potential proposed the guest's sites, r²SCAN relaxed 5 of them, and the lowest sound one was taken. Each denser cell starts from that site in a smaller repeat, with no new search, so it needn't be the lowest form at its coverage, and whether it would form wasn't calculated. Every cell was relaxed as a bicrystal with guests at one of its two boundaries, whose grains could part and slide, and then between perfect crystals as the clean one was. The guests are an ordered array, and not a random one. The dilute guest had no moment over 0.1 μB, so no cell has spin.", "tests": "On 15 ordered grain boundaries in 11 conductors, 25 Å of each crystal in the slab changed the resistance by at most 0.5%. Relaxing a region about 10 Å thicker around each of those boundaries changed its resistance by at most 2%. As a second code, SIESTA with TBtrans repeated 200 of our smaller ordered boundaries in PBEsol, on the same structures and by the same formula. Of those, 95 had a guest, and 183 were drawn at random. It gave no result on 2 more. Our DFT code's whole resistance differed from SIESTA's by a median 1.3%, and by at most 20%. In seven null tests, in which the guest was the host's own atom in a shaken supercell, the resistance came within 1.5% of the clean boundary's, and our margin for a real change is twice that. Without the refined run, what the guests add in the main method moved by a median 0.2% of the clean boundary's resistance, and by at most 3%, in 51 cells of 19 cases. A null test at copper's coherent twin was then 3.6% off, so without that run the margin is 7% at a boundary that reflects under a tenth.", "lab_check": "We found no usable measurement of what a known amount of an impurity adds to a boundary's resistance. On elemental metals' clean boundaries this method missed its lab check, as in earlier studies, since real polycrystals resisted up to several times as much.", "the_dilute_site": {"about": "In r²SCAN, PBEsol and RPBE, on r²SCAN's structures, scaled to each method's lattice, at a fixed length and at 0 K. A negative energy favours the boundary over the guest's lowest such site in the bulk. In 20 tests, twice the area moved such an energy by about 0.04 eV on average (3 to 6% of the mean size), and by 0.2 eV at most. The lab check above isn't of these energies.", "sort": "in place of Co", "distance_from_the_boundary's_plane_A": 1.67}, "by_coverage": [{"guests_per_nm2": 0.79, "guests'_spacing_along_their_rows_and_between_those_A": [11.3, 11.2], "doubts": ["Some of these results are doubtful; see the notes after them."], "results": {"r²SCAN": {"specific_resistance_fOhm_m2": 1.8, "conductance_per_fOhm_m2": 0.3301, "perfect_crystal's_ballistic_conductance_per_fOhm_m2": 0.813, "percent_of_channels_reflected": 59.4, "program's_estimate_of_the_k_sum's_error_in_the_conductance_percent": 0.6}, "PBEsol": {"specific_resistance_fOhm_m2": 1.73, "conductance_per_fOhm_m2": 0.3388, "perfect_crystal's_ballistic_conductance_per_fOhm_m2": 0.82, "percent_of_channels_reflected": 58.7, "program's_estimate_of_the_k_sum's_error_in_the_conductance_percent": 0.6}, "LAK": {"specific_resistance_fOhm_m2": 1.85, "conductance_per_fOhm_m2": 0.3235, "perfect_crystal's_ballistic_conductance_per_fOhm_m2": 0.806, "percent_of_channels_reflected": 59.9, "program's_estimate_of_the_k_sum's_error_in_the_conductance_percent": 0.6}}, "clean_boundary's_specific_resistance_fOhm_m2": {"r²SCAN": 1.98, "PBEsol": 1.9, "LAK": 2.05}, "added_resistance_fOhm_m2": {"r²SCAN": -0.18, "PBEsol": -0.16, "LAK": -0.2}, "added_as_percent_of_the_clean": {"r²SCAN": -9, "PBEsol": -9, "LAK": -10}, "agreement": "All 3 methods with a value have it lower the resistance, by 9% to 10%.", "in_r²SCAN": {"guest's_neighbours_within_1.25_times_its_shortest_bonds_A": {"Si": [2.42, 2.42, 2.43, 2.63, 2.63, 2.66, 2.77, 2.77, 2.91], "Co": [2.42]}, "widening_over_the_clean_boundary_A": 0.04, "grains'_slide_from_the_start_A": 0.04, "largest_change_in_a_distance_under_3.5_A_from_the_start_A": 0.04, "guest's_Bader_charge_e": 1.98}, "notes_on_the_results": {"doubts": ["In r²SCAN and PBEsol and LAK this cell or the clean one lacks the second, refined self-consistent run, so their difference is less sure."]}}, {"guests_per_nm2": 2.36, "guests'_spacing_along_their_rows_and_between_those_A": [3.8, 11.3], "doubts": ["Some of these results are doubtful; see the notes after them."], "results": {"r²SCAN": {"specific_resistance_fOhm_m2": 1.98, "conductance_per_fOhm_m2": 0.3114, "perfect_crystal's_ballistic_conductance_per_fOhm_m2": 0.812, "percent_of_channels_reflected": 61.6, "program's_estimate_of_the_k_sum's_error_in_the_conductance_percent": 0.6}, "PBEsol": {"specific_resistance_fOhm_m2": 1.93, "conductance_per_fOhm_m2": 0.3179, "perfect_crystal's_ballistic_conductance_per_fOhm_m2": 0.82, "percent_of_channels_reflected": 61.2, "program's_estimate_of_the_k_sum's_error_in_the_conductance_percent": 0.6}, "LAK": {"specific_resistance_fOhm_m2": 2.03, "conductance_per_fOhm_m2": 0.306, "perfect_crystal's_ballistic_conductance_per_fOhm_m2": 0.806, "percent_of_channels_reflected": 62.1, "program's_estimate_of_the_k_sum's_error_in_the_conductance_percent": 0.6}}, "clean_boundary's_specific_resistance_fOhm_m2": {"r²SCAN": 1.98, "PBEsol": 1.9, "LAK": 2.05}, "added_resistance_fOhm_m2": {"r²SCAN": 0.0, "PBEsol": 0.03, "LAK": -0.03}, "added_as_percent_of_the_clean": {"r²SCAN": 0, "PBEsol": 2, "LAK": -1}, "agreement": "The change is within our margin of 3% in every method.", "in_r²SCAN": {"guest's_neighbours_within_1.25_times_its_shortest_bonds_A": {"Si": [2.39, 2.39, 2.44, 2.57, 2.57, 2.77, 2.84, 2.84, 2.89], "Co": [2.42]}, "widening_over_the_clean_boundary_A": 0.11, "grains'_slide_from_the_start_A": 0.06, "largest_change_in_a_distance_under_3.5_A_from_the_start_A": 0.18, "guest's_Bader_charge_e": 2.0}, "notes_on_the_results": {"doubts": ["In r²SCAN and PBEsol and LAK this cell or the clean one lacks the second, refined self-consistent run, so their difference is less sure."]}}], "the_boundary": {"about": "In r²SCAN, for the clean boundary in the periodic bicrystal. A bond joins unlike atoms within 2.88 Å. An atom is disturbed if its neighbours lie, as a root mean square, over a tenth of the shortest bond from their places in either grain.", "lattice_constants_A": [5.316, 5.316, 5.316], "energy_J_m2": 0.974, "excess_volume_A3_per_A2": 0.09, "repeat's_area_A2": 42.4, "the_boundary's_plane_is": "a glide plane", "disturbed_atoms_per_nm2": 51.9, "net_bonds_missing_per_nm2": 9.4, "shortest_distances_A": {"bicrystal": {"Co–Co": 2.78, "Co–Si": 2.17, "Si–Si": 2.36}, "bulk": {"Co–Co": 3.76, "Co–Si": 2.3, "Si–Si": 2.66}}}, "structure_at_2.36_guests_per_nm2": {"guest's_place_among_the_atoms_between_counted_from_0": 26, "repeat_in_the_plane_A": [[3.7587, 0.0, 0.0], [0.0, 11.276, 0.0]], "lower_crystal": {"fills_the_heights_below_A": 2.925, "vectors_A": [[-3.7587, 0.0, 0.0], [0.0, -11.276, 0.0], [1.8793, 3.1322, 0.8859]], "atoms_A": [["Co", 2.713, 6.267, 4.032], ["Si", 2.713, 5.641, 6.247], ["Si", 2.713, 4.388, 10.677]]}, "atoms_between_A": [["Co", 0.833, 3.144, 3.161], ["Si", 2.713, 1.886, 3.579], ["Si", 0.833, 7.51, 3.588], ["Co", 2.713, 6.257, 4.042], ["Si", 0.833, 5.009, 4.512], ["Si", 2.713, 10.656, 4.477], ["Co", 0.833, 9.395, 4.904], ["Si", 2.713, 8.146, 5.365], ["Si", 0.833, 2.531, 5.375], ["Co", 2.713, 1.273, 5.795], ["Si", 0.833, 0.007, 6.228], ["Si", 2.712, 5.643, 6.239], ["Co", 0.833, 4.404, 6.796], ["Si", 0.833, 8.793, 7.098], ["Si", 2.712, 3.105, 7.142], ["Co", 2.713, 7.522, 7.605], ["Si", 2.712, 0.622, 7.998], ["Si", 0.833, 6.315, 8.003], ["Co", 0.833, 10.646, 8.437], ["Si", 0.833, 3.668, 8.899], ["Si", 2.712, 9.446, 8.903], ["Co", 2.712, 2.46, 9.406], ["Si", 2.713, 7.041, 9.755], ["Si", 0.833, 1.21, 9.795], ["Si", 2.713, 4.184, 10.628], ["Si", 0.833, 10.097, 10.64], ["Al", 0.833, 5.656, 10.822], ["Co", 2.712, 8.84, 11.187], ["Si", 0.833, 7.908, 11.75], ["Si", 2.712, 1.936, 11.799], ["Co", 0.833, 0.644, 11.968], ["Si", 2.712, 10.747, 12.35], ["Si", 2.713, 5.032, 12.852], ["Co", 0.833, 6.27, 13.166], ["Si", 2.713, 7.569, 13.46], ["Si", 0.833, 1.989, 13.685], ["Co", 2.713, 3.139, 14.003], ["Si", 0.833, 4.379, 14.492], ["Si", 2.713, 9.97, 14.601], ["Co", 0.834, 11.217, 14.689], ["Si", 2.713, 1.238, 15.333], ["Si", 0.834, 6.828, 15.383], ["Co", 2.713, 8.092, 15.711], ["Si", 0.834, 9.36, 16.189], ["Si", 2.713, 3.719, 16.245], ["Co", 0.834, 4.954, 16.692], ["Si", 0.834, 0.556, 17.019], ["Si", 2.713, 6.222, 17.106], ["Co", 2.713, 1.796, 17.51], ["Si", 2.713, 8.706, 17.963], ["Si", 0.834, 3.055, 17.993], ["Co", 0.834, 9.973, 18.38], ["Si", 2.713, 11.218, 18.867], ["Si", 0.834, 5.59, 18.888], ["Co", 2.713, 6.85, 19.312], ["Si", 0.834, 8.104, 19.744], ["Si", 2.713, 2.437, 19.736], ["Co", 0.834, 3.699, 20.198], ["Si", 2.713, 4.955, 20.631], ["Si", 0.834, 10.587, 20.618], ["Co", 2.713, 0.563, 21.079], ["Si", 0.834, 1.815, 21.514], ["Si", 2.713, 7.461, 21.528], ["Co", 0.833, 8.712, 21.965]], "upper_crystal": {"fills_the_heights_above_A": 22.186, "vectors_A": [[3.7587, 0.0, 0.0], [0.0, 11.276, 0.0], [-1.8793, -3.1322, 0.8859]], "atoms_A": [["Co", 2.713, 9.334, 12.219], ["Si", 2.713, 9.961, 14.434], ["Si", 2.713, 11.214, 18.864]]}}, "run_times": ["r²SCAN relaxation between two leads, in our DFT code (112 atoms): 14 s on one H200.", "r²SCAN relaxation of a bicrystal and its third vector, in our DFT code, 4 runs (84 to 252 atoms): 21 to 340 s each on 32 vCPUs (AMD EPYC, Intel Xeon).", "r²SCAN relaxation between two leads, in our DFT code, 2 runs (112 to 336 atoms): 97 to 605 s each on 32 vCPUs (AMD EPYC, Intel Xeon).", "r²SCAN transmission in our DFT code (498 atoms): 845 s on one H100.", "PBEsol transmission in our DFT code (498 atoms): 832 s on one H100.", "LAK transmission in our DFT code (498 atoms): 2,636 s on one H100.", "r²SCAN transmission in our DFT code, 2 runs (166 atoms): 601 to 2,879 s each on 32 vCPUs (AMD EPYC, Intel Xeon).", "PBEsol transmission in our DFT code, 2 runs (166 atoms): 868 to 1,667 s each on 32 vCPUs (AMD EPYC 9755, Intel Xeon).", "LAK transmission in our DFT code, 2 runs (166 atoms): 1,229 to 1,624 s each on 32 vCPUs (AMD EPYC, AMD EPYC 9755)."]}